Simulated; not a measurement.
{"formula": "Cs6Br3ClF2", "space_group": "C2/m", "property": "relaxed structure and formation energy", "method": {"name": "r²SCAN+rVV10", "program": "dft"}, "notes": ["A learned potential took the relaxation's first steps, and DFT finished it. No distortion of lower symmetry was looked for, except any that an order of spins or orbitals brings, so the crystal may be unstable against one.", "The hull is built from a list of measured and predicted phases of these elements, in the same method. Most of those were relaxed by a learned potential and then loosely by DFT, which in a few left the potential's cell as it was.", "A label such as Cs1 counts that element's sites, in the structure's order.", "The formation energy is relative to bcc Cs, solid Br₂, Cl₂ molecules and F₂ molecules.", "Our list of phases has no other structure of this formula, so none was compared.", "The gap of a halide in r²SCAN+rVV10 is typically 25 to 35% too narrow, by our tests."], "structure": {"cell": {"a": 8.167, "b": 14.095, "c": 8.357, "beta": 109.08}, "sites": [["Cs", "4i", 0.2075, 0, 0.7041], ["Cs", "8j", 0.2507, 0.3192, 0.7127], ["Br", "2a", 0, 0, 0], ["Br", "4g", 0, 0.3454, 0], ["Cl", "2d", 0, 0.5, 0.5], ["F", "4h", 0, 0.1694, 0.5]], "relaxed_in": "r²SCAN+rVV10", "before_relaxation": {"source": "a calculated one from the Alexandria database", "space_group": "C2/m", "cell": {"a": 8.388, "b": 14.468, "c": 8.602, "beta": 109.09}, "sites": [["Cs", "4i", 0.2138, 0, 0.7111], ["Cs", "8j", 0.2496, 0.3214, 0.7166], ["Br", "2a", 0, 0, 0], ["Br", "4g", 0, 0.3423, 0], ["Cl", "2d", 0, 0.5, 0.5], ["F", "4h", 0, 0.1689, 0.5]]}}, "values": {"formation_energy_eV_per_atom": -2.326, "energy_above_hull_meV_per_atom": 67, "cohesive_energy_eV_per_atom": 3.34, "band_gap_eV": 4.9, "gap_is_direct": true, "least_direct_gap_eV": 4.9, "density_g_per_cm3": 4.06, "volume_Å3_per_atom": 37.88, "magnetic_order": "none", "dimensions_of_bonding": 3, "is_polar": false, "nearest_neighbours_Å": {"Cs–F": 3.07, "Cs–Cl": 3.36, "Cs–Br": 3.42}, "neighbours": {"Cs1": "2 F at 3.10 Å, 1 Cl at 3.36 Å and 3 Br (1 at 3.42 and 2 at 3.56 Å) [CsF₂ClBr₃ octahedron, angles 75 to 101°]", "Cs2": "2 F at 3.07 and 3.11 Å, 1 Cl at 3.39 Å and 3 Br (1 at 3.48, 1 at 3.63 and 1 at 3.65 Å) [CsF₂ClBr₃ octahedron, angles 79 to 98°]", "Br1": "6 Cs (2 at 3.42 and 4 at 3.63 Å)", "Br2": "6 Cs (2 at 3.48, 2 at 3.56 and 2 at 3.65 Å)", "Cl": "6 Cs (2 at 3.36 and 4 at 3.39 Å)", "F": "6 Cs (2 at 3.07, 2 at 3.10 and 2 at 3.11 Å)"}, "shortest_distances_of_other_pairs_Å": {"Cs–Cs": 3.95}, "lowest_mixture_of_other_formulas": [{"formula": "CsBr", "space_group": "Pm-3m", "share_of_atoms": 0.5, "formation_energy_eV_per_atom": -2.06, "structure_is_from": "the Materials Project"}, {"formula": "CsF", "space_group": "Fm-3m", "share_of_atoms": 0.333, "formation_energy_eV_per_atom": -2.919, "structure_is_from": "the Materials Project"}, {"formula": "CsCl", "space_group": "Pm-3m", "share_of_atoms": 0.167, "formation_energy_eV_per_atom": -2.341, "structure_is_from": "the Materials Project"}], "energy_above_that_mixture_meV_per_atom": 67}, "notes_on_the_results": {"notes": ["No moments survive from a start with parallel spins.", "The band gap is direct, at Γ."], "on_the_method": {"known_error": "On compounds with a large volume per atom in our tests, it missed measured formation enthalpies by 0.06 eV per atom and volumes by 1.7% on average. Its competing phases and elements may have used any of our builds. Put on one zero, their energies agreed within 0.13 meV per atom in nine of ten, but about one magnetic run in fifty ended in another state."}}, "run_times": {"relaxation_and_ground_state": ["The learned potential PET-MAD, first guess at the structure, which DFT may not use (12 atoms): 10 s on 4 vCPUs (AMD EPYC).", "r²SCAN+rVV10 single point (12 atoms, 3×3×3 k-mesh, spin-polarised): 33 s on 4 vCPUs (Intel Xeon).", "r²SCAN+rVV10 relaxation, 2 runs (12 atoms): 21 s (100 k-points, 2 steps) and 23 s (3×3×3 k-mesh, 7 steps) on 16 vCPUs (Intel Xeon).", "r²SCAN+rVV10 single point with band energies (12 atoms, 3×3×3 k-mesh, bands at 75 k-points): 13 s on 16 vCPUs (Intel Xeon).", "r²SCAN+rVV10 single point with band energies (12 atoms, 3×3×3 k-mesh, bands at 5 k-points): 15 s on 4 vCPUs (Intel Xeon).", "Together these used 19 vCPU-minutes."]}}